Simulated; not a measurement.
{"formula": "Cs2HfGe3O9", "space_group": "P6_3/m", "property": "relaxed structure and formation energy", "method": {"name": "r²SCAN", "program": "dft", "known_error": "On oxides and halides in our tests, it missed measured formation enthalpies by 0.07 eV per atom and volumes by 1% on average. Its competing phases and elements may have used any of our builds. Put on one zero, their energies agreed within 0.13 meV per atom in nine of ten, but about one magnetic run in fifty ended in another state."}, "notes": ["A learned potential took the relaxation's first steps, and DFT finished it. No distortion of lower symmetry was looked for, except any that an order of spins or orbitals brings, so the crystal may be unstable against one.", "The values with spin–orbit coupling rest on a further run, with no atom moved. All the others leave it out.", "The hull is built from a list of measured and predicted phases of these elements, in the same method. Most of those were relaxed by a learned potential and then loosely by DFT, which in a few left the potential's cell as it was.", "In our tests the cohesive energies of 22 transition metals missed by 0.4 eV per atom on average, and a compound carries its elements' errors in proportion.", "A label such as O1 counts that element's sites, in the structure's order.", "The formation energy is relative to bcc Cs, hcp Hf, diamond Ge and O₂ molecules.", "Our list of phases has no other structure of this formula, so none was compared.", "The gap in r²SCAN is typically 20 to 30% too narrow, by our tests."], "structure": {"cell": {"a": 7.364, "c": 10.662}, "sites": [["Cs", "4f", "1/3", "2/3", 0.0591], ["Hf", "2b", 0, 0, 0], ["Ge", "6h", 0.3777, 0.1397, 0.25], ["O", "6h", 0.4937, 0.4164, 0.25], ["O", "12i", 0.0366, 0.7893, 0.6113]], "relaxed_in": "r²SCAN", "before_relaxation": {"source": "a guess, made by putting other elements into another crystal's structure, and relaxing or resizing it with learned potentials", "space_group": "P6_3/m", "cell": {"a": 7.368, "c": 10.668}, "sites": [["Cs", "4f", "1/3", "2/3", 0.0606], ["Hf", "2b", 0, 0, 0], ["Ge", "6h", 0.3775, 0.1409, 0.25], ["O", "6h", 0.4944, 0.4175, 0.25], ["O", "12i", 0.0376, 0.7902, 0.6113]]}}, "values": {"formation_energy_eV_per_atom": -2.343, "energy_above_hull_meV_per_atom": 0, "cohesive_energy_eV_per_atom": 5.34, "band_gap_eV": 4.48, "gap_is_direct": false, "least_direct_gap_eV": 4.63, "density_g_per_cm3": 5.35, "volume_Å3_per_atom": 16.69, "magnetic_order": "none", "formation_energy_with_spin_orbit_eV_per_atom": -2.342, "band_gap_with_spin_orbit_eV": 4.48, "least_direct_gap_with_spin_orbit_eV": 4.63, "dimensions_of_bonding": 3, "is_polar": false, "nearest_neighbours_Å": {"Ge–O": 1.72, "Hf–O": 2.08, "Cs–O": 3.14}, "neighbours": {"Cs": "12 O at 3.14 to 3.69 Å [3 more O at 4.39 Å]", "Hf": "6 O at 2.08 Å [HfO₆ octahedron]", "Ge": "4 O (2 at 1.72, 1 at 1.77 and 1 at 1.79 Å) [GeO₄ tetrahedron, angles 104 to 119°]", "O1": "2 Ge at 1.77 and 1.79 Å (132° apart) and 4 Cs (2 at 3.33 and 2 at 3.69 Å)", "O2": "1 Ge at 1.72 Å, 1 Hf at 2.08 Å (Ge–O–Hf 144°) and 2 Cs at 3.14 and 3.30 Å"}, "shortest_distances_of_other_pairs_Å": {"Ge–Ge": 3.25, "Hf–Ge": 3.61, "Cs–Ge": 3.79}, "lowest_mixture_of_other_formulas": [{"formula": "Cs4HfGe8O20", "space_group": "P2_1/c", "share_of_atoms": 0.66, "formation_energy_eV_per_atom": -2.102, "structure_is_by_analogy": true}, {"formula": "Cs4Ge3O8", "space_group": "P-1", "share_of_atoms": 0.2, "formation_energy_eV_per_atom": -1.919, "structure_is_by_analogy": true}, {"formula": "HfO2", "space_group": "P2_1/c", "share_of_atoms": 0.14, "formation_energy_eV_per_atom": -3.802, "structure_is_from": "the Materials Project"}], "energy_above_that_mixture_meV_per_atom": -40}, "notes_on_the_results": {"notes": ["Through its 6 O, Hf shares corners with 6 Ge. Through its 4 O, Ge shares corners with 2 Hf and 2 Ge (Ge–O–Ge 132°). That count leaves out Cs.", "The relaxed crystal is itself among the listed phases, one built by analogy with a form of Cs₂TiGe₃O₉.", "No moments survive from a start with parallel spins.", "The band gap is indirect, from M to Γ. The least direct gap lies at Γ."]}, "run_times": {"relaxation_and_ground_state": ["The learned potential PET-MAD, first guess at the structure, which DFT may not use (30 atoms): 8 s on 4 vCPUs (AMD EPYC).", "r²SCAN single point, 2 runs (30 atoms): 12 s (18 k-points) and 26 s (3×3×3 k-mesh, spin-polarised) on 4 vCPUs (Intel Xeon).", "r²SCAN single point (30 atoms, 100 k-points): 5 s on 16 vCPUs (AMD EPYC).", "r²SCAN relaxation (30 atoms, 3×3×3 k-mesh, 5 steps): 6 s on 16 vCPUs (AMD EPYC).", "r²SCAN single point with band energies, 2 runs (30 atoms, 3×3×3 k-mesh): 5 s (bands at 25 k-points) and 9 s (bands at 11 k-points) on 16 vCPUs.", "r²SCAN+SOC single point with band energies (30 atoms, 18 k-points, bands at 8 k-points): 30 s on 16 vCPUs (Intel Xeon).", "Together these used 18 vCPU-minutes."]}}